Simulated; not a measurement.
{"formula": "YBiO4", "space_group": "I4_1/a", "property": "Seebeck coefficient against doping and temperature", "of": {"carriers": "holes"}, "method": {"name": "Boltzmann equation at a constant relaxation time, on r²SCAN's bands with spin–orbit coupling", "program": "The DFT code and BoltzTraP2 26.3.1", "known_error": "In our only tests with gaps over 1 eV in r²SCAN, on three oxides and TiCoSb, whose gaps reach 2.2 eV, it fell short of all 14 measured coefficients, typically by a third."}, "notes": ["BoltzTraP2 interpolated the bands from 161 k-points that symmetry leaves distinct, and misses further points near the edges by about 2 meV.", "Each mass is that of one parabolic band with as many holes and the same conductivity or Seebeck coefficient.", "The values without an axis are for grains of all orientations side by side.", "While one sign of carrier conducts, the coefficient depends on how the relaxation time changes with energy, and not on its length. The second set of values has scattering in proportion to the density of states, which in doped crystals missed measurements by more, nearly always falling short, and sometimes had the wrong sign.", "Doping only moves the Fermi level in the static crystal's bands, which is crude at 10²¹ per cm³. Phonon drag and polarons are left out, and whether the crystal can be so doped or so heated isn't calculated.", "The remaining notes are on the crystal's structure and ground state.", "The gap in r²SCAN is typically 20 to 30% too narrow, by our tests."], "caution": "Some of these results are doubtful; see the notes after them.", "structure": {"origin_choice": 2, "cell": {"a": 5.327, "c": 11.164}, "sites": [["Y", "4a", 0, 0.25, 0.125], ["Bi", "4b", 0, 0.25, 0.625], ["O", "16f", 0.1994, 0.0063, 0.2799]], "relaxed_in": "r²SCAN", "starting_structure": "a calculated one from the Alexandria database"}, "values": {"net_doping_per_cm3": [1e+18, 1e+19, 1e+20, 1e+21], "seebeck_coefficient_microvolt_per_K": {"300 K": [816, 618, 421, 228], "600 K": [872, 674, 475, 277], "900 K": [860, 698, 500, 300]}, "seebeck_coefficient_with_scattering_by_density_of_states_microvolt_per_K": {"300 K": [722, 524, 330, 165], "600 K": [850, 652, 454, 263], "900 K": [-415, 657, 499, 303]}, "seebeck_coefficient_by_axis_microvolt_per_K": {"a": {"300 K": [809, 611, 414, 229], "600 K": [884, 685, 487, 290], "900 K": [862, 712, 514, 315]}, "c": {"300 K": [824, 625, 427, 227], "600 K": [860, 662, 464, 264], "900 K": [858, 682, 483, 284]}}, "conductivity_over_relaxation_time_1e18_per_ohm_m_s": {"300 K": [0.0066, 0.066, 0.65, 6.2], "600 K": [0.005, 0.05, 0.5, 4.8], "900 K": [0.0042, 0.041, 0.41, 4.0]}, "conductivity_over_relaxation_time_by_axis_1e18_per_ohm_m_s": {"a": {"300 K": [0.0048, 0.048, 0.47, 4.4], "600 K": [0.0038, 0.038, 0.38, 3.7], "900 K": [0.0034, 0.033, 0.33, 3.3]}, "c": {"300 K": [0.01, 0.1, 1.0, 10], "600 K": [0.0075, 0.075, 0.74, 7.2], "900 K": [0.0058, 0.058, 0.58, 5.6]}}, "undoped_seebeck_coefficient_microvolt_per_K": {"900 K": -673}, "undoped_seebeck_coefficient_with_scattering_by_density_of_states_microvolt_per_K": {"900 K": -745}, "undoped_seebeck_coefficient_by_axis_microvolt_per_K": {"a": {"900 K": -706}, "c": {"900 K": -598}}, "undoped_conductivity_over_relaxation_time_1e18_per_ohm_m_s": {"900 K": 0.0022}, "undoped_conductivity_over_relaxation_time_by_axis_1e18_per_ohm_m_s": {"a": {"900 K": 0.0023}, "c": {"900 K": 0.002}}, "undoped_carriers_of_each_sign_per_cm3": {"900 K": 3.7e+16}, "fermi_level_below_the_valence_band_top_eV": {"300 K": [-0.17, -0.11, -0.05, 0.01], "600 K": [-0.41, -0.29, -0.17, -0.05], "900 K": [-0.66, -0.49, -0.31, -0.12]}, "conductivity_mass_in_electron_masses": {"300 K": [4.3, 4.3, 4.3, 4.5], "600 K": [5.6, 5.6, 5.7, 5.8], "900 K": [6.8, 6.8, 6.8, 7.0]}, "seebeck_mass_in_electron_masses": {"300 K": [12, 12, 12, 12], "600 K": [9.4, 9.4, 9.4, 9.1], "900 K": [7.5, 7.5, 7.5, 7.3]}, "highest_power_factor_over_relaxation_time_1e10_W_per_m_K2_s": {"300 K": 32, "600 K": 37, "900 K": 36}, "doping_at_that_power_factor_per_cm3": {"300 K": 1e+21, "600 K": 1e+21, "900 K": 1e+21}, "seebeck_coefficient_at_that_power_factor_microvolt_per_K": {"300 K": 228, "600 K": 277, "900 K": 300}, "gap_of_these_bands_eV": 1.46}, "ground_state": {"method": "r²SCAN", "program": "dft", "energy_above_hull_meV_per_atom": 8, "magnetic_order": "none"}, "notes_on_the_results": {"notes": ["The undoped crystal's own electrons and holes change the coefficient by 10 μV/K or more up to 10¹⁸ per cm³ at 900 K, and the second set's often at heavier doping and lower temperature too. Those values hang on the gap, and on giving electrons and holes the same relaxation time. r²SCAN usually makes a gap too narrow. HSE06 gives these bands a gap of 2.52 eV.", "The bands have a gap of 1.46 eV, against a gap of 1.43 eV without spin–orbit coupling.", "Within 0.3 eV of their top, the valence bands have maxima at the zone-boundary point k = (0, 0, 1) (one valley, shared by 2 bands), at a point near k = (0.01, 0.46, 0) (4 valleys, 0.03 eV lower), at Γ (one valley, 0.10 eV lower) and at a point near k = (0.07, 0.33, 1) (4 valleys, 0.21 eV lower). Here k is in the reciprocal axes of the conventional cell. Valleys with a barrier of under 15 meV between them count as one.", "The undoped values hang on the gap, and the coefficient above all on the assumption that electrons and holes have the same relaxation time. At 900 K they hold only for a perfect crystal, since a real one's defects can outnumber so few carriers. At 900 K the coefficient can be tens of μV/K off, since the sums count no state over 18 kT from the Fermi level. At 300 and 600 K the gap is too wide for the sums to give them.", "The highest power factor is sought among the dopings of 10¹⁷ to 10²¹ per cm³ that give the coefficient the carriers' own sign, and leave the Fermi level within 0.5 eV of the gap. At 300, 600 and 900 K it is still rising at one of those limits.", "The remaining notes are on the crystal's structure and ground state.", "The crystal lies 8 meV per atom above another structure of this formula, one built by analogy with a form of YTaO₄, in space group P2/c."]}, "run_times": {"this_property": ["r²SCAN+SOC single point with band energies, 3 runs (12 atoms, 75 k-points): from 7 s (bands at 18 k-points) to 37 s (bands at 144 k-points) on 16 vCPUs, summing to 52 s.", "BoltzTraP2, band interpolation and Boltzmann transport (12 atoms, 12 bands, 161 irreducible k-points): 7 s on 4 vCPUs (AMD EPYC).", "BoltzTraP2, band interpolation and search for valleys (12 atoms, 12 bands, 161 irreducible k-points): 4 s on 4 vCPUs (AMD EPYC).", "Together these used 15 vCPU-minutes."]}}